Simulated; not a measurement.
{"formula": "Zr6GaC4", "space_group": "Cmcm", "property": "magnetic moments under pressure", "method": {"name": "r²SCAN, from cells of slightly less and more volume with the shape and atoms relaxed, at 0 K", "program": "dft", "known_error": "In our tests of r²SCAN on three strongly magnetic metals, the net moment's fall with pressure was within 12% of the measured one in two of them, but three times too small in YFe₂, and in 29 crystals whose d ln m/d ln V was 1 or more, another meta-GGA found no magnetic order in half, and typically differed by a factor of two in the rest."}, "caution": "The crystal's structure or ground state is in some doubt; see the notes after the results.", "structure": {"cell": {"a": 3.387, "b": 11.233, "c": 17.623}, "sites": [["Zr", "4a", 0, 0, 0], ["Zr", "4c", 0, 0.149, 0.25], ["Zr", "8f", 0, 0.2747, 0.578], ["Zr", "8f", 0, 0.4622, 0.1499], ["Ga", "4c", 0, 0.8391, 0.25], ["C", "8f", 0, 0.0892, 0.1226], ["C", "8f", 0, 0.3613, 0.0401]], "relaxed_in": "r²SCAN", "starting_structure": "a calculated one from the Alexandria database"}, "values": {"log_moment_slope_with_log_volume": null, "hydrostatic_bulk_modulus_GPa": 173}, "ground_state": {"method": "r²SCAN", "program": "dft", "energy_above_hull_meV_per_atom": 0, "magnetic_order": "ferromagnetic", "kind_of_order_is_decided_in_this_method": false}, "notes_on_the_results": {"notes": ["With 2% less and more volume (steps of 0.02 in ln V), and the shape and atoms relaxed, in the same magnetic order, the pressure changes by +3.64 and −3.26 GPa, which is a bulk modulus of 173 GPa. Each 1% of volume changes a by 0.32%, b by 0.30% and c by 0.38%.", "The moments are too weak for a slope, at 0.030 μB per atom. From the squeezed cell to the stretched one, the integral of the spin density's size is 0.034, 0.030 and 0.000 μB per atom.", "The remaining notes are on the crystal's structure and ground state.", "The magnetic order is undecided, since no order with opposed spins was tried. DFT often gives a metal weak moments that the real one lacks, so this one's may not be real."]}, "run_times": {"this_property": ["r²SCAN relaxation in a fixed cell, 7 runs (22 atoms, 300 k-points, spin-polarised): from 75 s to 4.4 min (both of those: 3 steps) on 16 vCPUs (AMD EPYC), summing to 18 min."]}}